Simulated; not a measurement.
{"formula": "ZrFeRhSi2", "space_group": "I-4m2", "property": "orbital make-up of the electronic states", "method": {"name": "r²SCAN, with Löwdin's projections of the states", "program": "our DFT code", "known_error": "In our tests on 61 crystals, our DFT code and VASP agreed within 0.05 eV on a centre and 1 point on a share nine times in ten, but another choice of orbitals often changes a share by 10 to 60% of itself, and typically moves a centre by 0.1 eV, or by 0.3 for an early metal's d and 0.7 for a metal's p."}, "notes": ["Our DFT code projects the states on free atoms' orbitals, made orthogonal by Löwdin's method, and our own script averages over energy, so counts and shares are approximate.", "A shell's centre is the mean energy of the middle 80% of its filled states, over all its element's atoms, and its marks are the means around their 10% and 90% points. Its count includes its share of the bonds, so a formally empty shell has one too.", "Energies are from the Fermi level, and states are counted down to −12 eV, or −17 for Zr 4d and Si 3p. A shell may have gaps between its marks, so its centre is a mean and needn't be a level. Weight in a distant band can pull a mark far out, and the centre too.", "Densities of states are of both spins, and are converged to about 5%, except beside narrow peaks and in dips. Those at the Fermi level are averaged over about 0.1 eV, so beside a steep edge they take in its tail.", "The rest of the states lies in shells that aren't named, such as most elements' outer s, or in no orbital, as between the atoms. Most metals' empty p shells aren't projected on, so their neighbours' counts and shares take in part of that weight.", "The remaining notes are on the crystal's structure and ground state.", "r²SCAN puts the magnetic metals Cr, Fe and Co too low in energy beside many of their compounds, so one that has been made can seem unstable, most of all where that element is among its competing phases.", "r²SCAN can give a metal moments that are too large, or that the real one lacks, and can choose the wrong order."], "caution": "The crystal's structure or ground state is in some doubt; see the notes after the results.", "values": {"filled_shells": {"Zr 4d": {"electrons_per_atom": 3.0, "centre_eV": -2.54, "lower_mark_eV": -6.8, "upper_mark_eV": -0.4}, "Fe 3d": {"electrons_per_atom": 6.9, "centre_eV": -2.21, "lower_mark_eV": -4.4, "upper_mark_eV": -0.5}, "Rh 4d": {"electrons_per_atom": 8.4, "centre_eV": -3.59, "lower_mark_eV": -5.8, "upper_mark_eV": -1.3}, "Si 3p": {"electrons_per_atom": 3.0, "centre_eV": -4.12, "lower_mark_eV": -7.0, "upper_mark_eV": -1.5}}, "states_at_the_fermi_level_per_eV_per_atom": 0.56, "mean_states_per_eV_per_atom_in_ranges_from_the_fermi_level": {"−1.5 to 0 eV": 0.69, "−0.3 to 0 eV": 0.65, "0 to 0.3 eV": 0.52, "0 to 1.5 eV": 0.5}, "shares_at_the_fermi_level_percent": {"Fe 3d": 41, "Zr 4d": 27, "Rh 4d": 15, "Si 3p": 10, "the rest": 7}, "states_at_the_fermi_level_per_eV_per_atom_of_its_element": {"Zr 4d": 0.76, "Fe 3d": 1.13, "Rh 4d": 0.42, "Si 3p": 0.14}}, "structure": {"cell": {"a": 3.868, "c": 9.845}, "sites": [["Zr", "2a", 0, 0, 0], ["Fe", "2c", 0, 0.5, 0.25], ["Rh", "2d", 0, 0.5, 0.75], ["Si", "4e", 0, 0, 0.3816]], "relaxed_in": "r²SCAN", "starting_structure": "a calculated one from the Open Quantum Materials Database"}, "ground_state": {"method": "r²SCAN", "program": "our DFT code", "energy_above_hull_meV_per_atom": 49, "magnetic_order": "antiferromagnetic"}, "notes_on_the_results": {"notes": ["Within 1.5 eV of the Fermi level the density of states, per eV and atom and averaged over about 0.1 eV, is highest (0.87) at −1.10 eV. Within 1.5 eV of the Fermi level it is lowest (0.43) at +1.10 eV.", "The remaining notes are on the crystal's structure and ground state.", "In its magnetic order, a distortion strains the crystal by up to 1.2% and shifts atoms by up to 0.06 Å, which is averaged out in the structure that is given."]}, "run_times": {"this_property": ["Our DFT code, r²SCAN single point with density of states (10 atoms, 500 k-points, 2,916-point k-mesh for the density of states, spin-polarised): 3.7 min on 16 vCPUs (AMD EPYC)."]}}